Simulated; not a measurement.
{"formula": "Sn5W8O22", "space_group": "P6_3/m", "property": "point defect", "of": {"defect": "W vacancy", "site": ["W", "12i", 0.0561, 0.2225, 0.5599]}, "method": {"name": "HSE06 supercell at one k-point, with the atoms held where r²SCAN left them after a search in PBEsol, and corrected for its size", "program": "VASP 6.6.1, with our DFT code for the band gap and the permittivities, and pydefect 0.10.1 for the correction"}, "notes": ["Only the nearest neighbours are listed, so longer bonds may be left out.", "The remaining notes are on the crystal's structure and ground state.", "The gap in r²SCAN is typically 20 to 30% too narrow, by our tests."], "caution": "Some of these results are doubtful; see the notes after them.", "values": {"host_band_gap_eV": 2.36, "stable_charges": [4, 2, 0, -1, -2, -3, -4], "further_charges_may_be_stable": true, "transition_levels": [{"charges": "+4/+2", "above_valence_band_eV": 0.33, "below_conduction_band_eV": 2.03}, {"charges": "+2/0", "above_valence_band_eV": 0.72, "below_conduction_band_eV": 1.63}, {"charges": "0/-1", "above_valence_band_eV": 1.18, "below_conduction_band_eV": 1.17}, {"charges": "-1/-2", "above_valence_band_eV": 1.36, "below_conduction_band_eV": 0.99}, {"charges": "-2/-3", "above_valence_band_eV": 1.73, "below_conduction_band_eV": 0.62}, {"charges": "-3/-4", "above_valence_band_eV": 1.91, "below_conduction_band_eV": 0.44}]}, "structure": {"cell": {"a": 7.735, "c": 18.634}, "sites": [["Sn", "4f", "1/3", "2/3", 0.0681], ["Sn", "6h", 0.1153, 0.3109, 0.25], ["W", "4f", "1/3", "2/3", 0.6702], ["W", "12i", 0.0561, 0.2225, 0.5599], ["O", "2a", 0, 0, 0.25], ["O", "6h", 0.4656, 0.1657, 0.25], ["O", "12i", 0.0563, 0.2334, 0.1224], ["O", "12i", 0.1219, 0.465, 0.6246], ["O", "12i", 0.1336, 0.72, 0.0029]], "relaxed_in": "r²SCAN", "starting_structure": "a calculated one from the Open Quantum Materials Database"}, "ground_state": {"method": "r²SCAN", "program": "our DFT code", "energy_above_hull_meV_per_atom": 6, "magnetic_order": "none"}, "notes_on_the_results": {"notes": ["Charges from +4 to −4 were calculated, in a supercell of 210 atoms whose images lie 13.4 Å apart. There, at one mean-value k-point, away from Γ, VASP relaxed 29 defect structures with PBEsol, and then, with r²SCAN, the best at each charge that the defect held. A relaxation stops, often at its first step in the second functional, once it is predicted to gain under 4 meV more in the first or 8 meV in the second, and that gain is counted. One that runs out of steps may have up to 50 meV left. The size correction (after Kumagai and Oba) uses a static permittivity of 16 to 25 by axis. Of two sites it is on the one that is lowest at a charge of 0, by 5.08 eV in PBEsol. Its other charges were started only there, and on another site its levels may differ.", "VASP then ran HSE06 on nine of the defect's structures and on the perfect cell, with the atoms held. Those are the states that were stable in r²SCAN or might become so, and the hybrid hasn't tested any other charge. The valence-band top is the perfect cell's highest level, moved by r²SCAN's step from its k-point to the true top, and the gap of 2.4 eV is HSE06's by our DFT code. These values leave out spin–orbit coupling, which narrows the ground state's gap by 0.07 eV.", "As the Fermi level rises through the gap, the defect's charge seems to go from +4 to +2, then 0, then −1, then −2, then −3, then −4. (+4/+2) lies 0.33 eV above the valence-band top and 2.03 eV below the conduction-band bottom. It takes more than one electron at once (negative U), and there the charge +3 lies 0.20 eV higher. (+2/0) lies 0.72 eV above the valence-band top and 1.63 eV below the conduction-band bottom. It takes more than one electron at once (negative U), and there the charge +1 lies 0.22 eV higher. (0/−1) lies 1.18 eV above the valence-band top and 1.17 eV below the conduction-band bottom. (−1/−2) lies 1.36 eV above the valence-band top and 0.99 eV below the conduction-band bottom. (−2/−3) lies 1.73 eV above the valence-band top and 0.62 eV below the conduction-band bottom. (−3/−4) lies 1.91 eV above the valence-band top and 0.44 eV below the conduction-band bottom.", "Counting from the valence-band top, the study from r²SCAN's energies, in the same gap, has (+4/+2) at 0.32 eV; (+2/0) at 0.75 eV; (0/−1) at 1.23 eV; (−1/−2) at 1.40 eV; (−2/−3) at 1.73 eV; (−3/−4) at 1.92 eV.", "At a charge of 0, its 5 nearest O (at first 1.96 to 2.07 Å away) move about 0.05 Å outwards. At a charge of −1, with one unpaired electron and 80% of the atoms' spin on five W, its 5 nearest O (at first 1.96 to 2.07 Å away) move about 0.1 Å outwards. At a charge of −2, its 5 nearest O (at first 1.96 to 2.07 Å away) move about 0.15 Å outwards. At a charge of +2, its 5 nearest O (at first 1.96 to 2.07 Å away) move about 0.1 Å outwards. At a charge of −3, with one unpaired electron and 65% of the atoms' spin on three W, one Sn atom nearby moves 1.0 Å towards the site, and then has 3 O at 2.04 to 2.26 Å.", "At a charge of +4, HSE06 leaves a force of 0.8 eV/Å, net of any in the perfect cell, on an atom, so that state might gain up to some tenths of an eV by relaxing.", "The study in r²SCAN has these doubts, which the hybrid hasn't tested. Two or more of the vacancy's holes can bond the anions around it in many ways, and the search began from few of those. In our tests on cations' vacancies a wider one lowered some states by over 1 eV, and changed the stable charges of 25 of 38, mostly by adding a positive one low in the gap. So at the charges that hold that many holes the energy may be too high, and a stable charge or a level may be missing or wrong. A separate search, for the crystal's doping limits, found this defect lower, with a formation energy at the valence-band top of 2.35 eV at a charge of +5, though perhaps on another site. So a stable charge or a level may be missing or wrong here.", "In r²SCAN another spin lay about as low at a charge of −3. The hybrid wasn't run with that spin, so such a charge may be more stable than it seems here.", "The charges −1 and −3 are stable by 0.09 eV at most, which is within this method's error, so they may not all be stable."], "on_the_method": {"known_error": "This sort of defect wasn't checked systematically, but donors' levels deeper than 0.1 eV were 0.3 eV from measured ones on average, and anion vacancies' 0.5 eV."}}, "run_times": {"this_property": ["Our DFT code, HSE06 single point with band energies (70 atoms, 9 k-points, bands at 1 k-point): 3.8 min on 32 vCPUs (AMD EPYC).", "Our DFT code, r²SCAN single point with band energies (70 atoms, 32 k-points, bands at 4 k-points): 19 s on 16 vCPUs (AMD EPYC).", "Our DFT code, r²SCAN DFPT Γ-point phonons, permittivity and Born charges with their ground state (70 atoms, 32 k-points, further k-points of its own for the field's response): 17 min on 16 vCPUs (AMD EPYC).", "pydefect, finite-size charge corrections, 43 runs: 2 to 4 s each on 4 vCPUs, summing to 2.2 min.", "Its runs, timed or not, include those on the perfect crystal, and the semilocal search for the defect's structures."]}}